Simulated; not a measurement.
{"material": "amorphous Sb₂₂S₆₀Se₁₈", "family": "infrared chalcogenide glasses", "design": {"base": "S", "second": "Se", "second_percent": 18, "third": "Sb", "third_percent": 22, "fourth": null, "fourth_percent": 0}, "nominal_atomic_percent": {"S": 60.0, "Sb": 22.0, "Se": 18.0}, "method": "One cell of this glass. A learned potential (a NEP) made a melt of about 100 atoms at 1400 K. The DFT code then cooled it on r²SCAN+rVV10's own forces, from 1200 to 300 K at 14 K/ps under 0.3 GPa, at Γ, with large-core PAW datasets, a cutoff of 300 eV, a smearing of 0.15 eV, steps of 7 fs and a loose convergence of the electrons. It then relaxed the atoms and the volume at 0 K, with its usual datasets. One cell's values scatter about the glass's. The load was chosen to bring six trial glasses near their measured densities when a learned potential cooled them. So fast a quench leaves more disorder than a real glass has, and the composition may really crystallise or unmix. The DFT code calculated the cells in r²SCAN+rVV10 at Γ, without spin. A cell counts as relaxed if no force is over 0.15 eV/Å. A learned potential proposes how the ions follow a strain or a field, and directions in which it slides are pinned. That can leave one cell's modulus a fifth too high. The moduli are Voigt's averages, an upper bound. Neighbours are counted within 0.4 Å of the sum of their covalent radii but not across four-membered rings, and their means are over the atoms. The mean bond length averages each kind of bond's median. The formation energy is from the elements' crystals, in the same build and at the same cutoff but on their own k-meshes, with no correction. The electrons' responses are plain r²SCAN's. ε∞ and the Born charges are by perturbation theory, on a shifted 2×2×2 mesh. The spectrum is the DFT code's, of independent electrons on a 2×2×2 mesh, with the empty bands raised by HSE06's shift. Tauc's line is fitted where α is 100,000 to 400,000 per cm. The index is at 1550 nm, from that spectrum alone. The index leaves out the defects' absorption, below the Tauc gap or under 0.25 eV in r²SCAN. From that cut up to the foot of the range of Tauc's fit, or to 0.2 eV above the cut if that is higher, ε₂ is capped by a curve of Tauc's form, (1 − cut/E)², which is scaled to meet the spectrum there, so that ε₂ falls to zero with no step. That shape is a choice. The cut, and the share of ε₂ that the cap keeps, are the whole glass's. A nearly gapless cell's index can be a fifth from the others'.", "check_against_measurements": "None of these values has been checked against measurements.", "atoms_in_the_cell": {"S": 60, "Sb": 22, "Se": 18}, "density_g_per_cm3": 3.433, "youngs_modulus_gpa": null, "mean_coordination": 2.22, "mean_bond_length_angstrom": 2.354, "formation_energy_ev_per_atom": -0.057, "static_dielectric_constant": 9.014, "refractive_index": 2.458, "tauc_gap_ev": 1.95, "bulk_modulus_gpa": null, "shear_modulus_gpa": null, "electronic_dielectric_constant": 6.225, "hse06_gap_between_levels_at_gamma_ev": 2.204, "failures": [], "structure_relaxed_by_dft": {"cubic_cell_side_angstrom": 14.283, "positions_angstrom": {"S": [[11.475, 4.623, 11.205], [0.494, 7.624, 5.571], [12.227, 7.829, 7.954], [0.492, 9.832, 9.409], [0.057, 2.373, 3.623], [6.992, 2.521, 0.376], [13.971, 10.672, 11.113], [8.369, 3.921, 8.731], [1.147, 11.381, 8.185], [7.577, 11.848, 3.968], [2.236, 7.055, 9.948], [0.612, 3.251, 11.599], [8.745, 10.763, 2.666], [8.022, 7.617, 10.638], [11.366, 2.621, 11.629], [10.417, 11.973, 13.885], [4.855, 9.258, 10.785], [2.764, 14.099, 6.192], [3.952, 7.314, 0.869], [0.409, 5.293, 7.973], [10.947, 5.631, 12.942], [3.763, 12.569, 5.169], [5.145, 5.632, 10.722], [7.993, 11.131, 11.183], [12.225, 7.569, 10.021], [12.949, 0.754, 6.452], [8.391, 12.802, 10.062], [6.227, 0.844, 1.261], [1.842, 4.117, 1.01], [7.422, 5.294, 13.324], [9.928, 9.824, 8.526], [8.999, 1.932, 9.226], [11.419, 12.263, 5.015], [5.072, 12.032, 8.576], [2.639, 12.856, 0.492], [0.17, 0.878, 0.213], [5.868, 2.249, 11.68], [3.216, 5.251, 10.07], [0.034, 4.138, 6.228], [14.1, 11.438, 6.632], [10.235, 8.0, 7.589], [8.936, 1.47, 3.43], [4.455, 13.593, 3.588], [8.871, 7.394, 4.199], [11.989, 10.685, 0.172], [1.524, 13.947, 11.016], [7.223, 4.267, 3.636], [12.612, 5.891, 14.07], [5.156, 1.159, 4.582], [0.137, 7.642, 1.686], [12.121, 11.392, 10.642], [1.873, 1.96, 8.402], [12.687, 4.165, 1.01], [2.066, 9.759, 13.459], [11.261, 13.677, 13.155], [5.459, 7.163, 8.027], [3.697, 6.378, 2.668], [4.61, 0.761, 6.484], [5.914, 7.444, 6.015], [13.151, 11.742, 1.516]], "Sb": [[10.869, 6.984, 2.815], [3.313, 8.436, 8.152], [3.212, 10.578, 1.197], [6.177, 13.926, 9.76], [2.373, 1.7, 12.193], [6.792, 7.62, 12.762], [1.584, 0.926, 2.271], [3.719, 11.449, 10.539], [2.302, 4.027, 7.108], [6.989, 9.296, 1.74], [12.157, 12.869, 7.27], [6.966, 9.577, 9.476], [0.268, 12.791, 13.916], [10.674, 9.318, 10.886], [12.5, 0.065, 4.133], [0.188, 9.187, 3.717], [9.672, 13.815, 2.118], [1.648, 7.426, 14.058], [13.999, 2.548, 9.409], [0.12, 4.682, 2.789], [5.223, 4.314, 12.847], [8.763, 3.379, 1.927]], "Se": [[4.115, 2.255, 10.252], [11.954, 8.846, 4.254], [7.518, 10.845, 5.917], [8.716, 8.667, 14.218], [5.518, 9.563, 5.572], [13.752, 0.084, 10.322], [7.518, 13.484, 0.631], [10.838, 5.015, 6.348], [3.671, 4.201, 2.26], [2.687, 7.308, 5.752], [9.22, 2.081, 11.383], [10.972, 1.027, 0.45], [7.273, 6.403, 3.036], [8.556, 4.111, 6.613], [5.043, 13.16, 11.965], [0.542, 13.248, 3.604], [5.568, 10.775, 0.155], [11.365, 4.668, 4.095]]}}, "notes_on_the_results": {"why_null": "Values of youngs_modulus_gpa, bulk_modulus_gpa and shear_modulus_gpa that aren't known to be sound are left out."}, "run_times": ["melt and quench on a learned NEP in LAMMPS, and an anneal on PET-MAD-S 1.6, of which only 4 hot melts are used here, 6 runs (100 atoms): 814 to 1,200 s each on 4 vCPUs (AMD EPYC, Intel Xeon).", "r²SCAN+rVV10 dynamics in the DFT code, for one of a quench's four stages, 16 runs (100 atoms): 250 to 440 s each on one H100.", "r²SCAN+rVV10 relaxation, 4 runs (100 atoms): 88 to 147 s each on 8 vCPUs (AMD EPYC).", "r²SCAN optical spectrum and HSE06 levels in the DFT code, 4 runs (100 atoms): 71 to 266 s each on 16 vCPUs (AMD EPYC, Intel Xeon).", "r²SCAN+rVV10 elastic constants in the DFT code, with the ions' moves proposed by the learned potential PET-MAD-S 1.6, 4 runs (100 atoms): 233 to 350 s each on 16 vCPUs (AMD EPYC, Intel Xeon).", "r²SCAN response to a field in the DFT code, 4 runs (100 atoms): 18 to 23 s each on one H100.", "r²SCAN+rVV10 force constants in the DFT code, along moves proposed by the learned potential PET-MAD-S 1.6, 4 runs (100 atoms): 131 to 215 s each on 16 vCPUs (AMD EPYC)."]}